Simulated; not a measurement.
{"formula": "La6As3Te2Se", "space_group": "C2/m", "property": "plasma frequency and Fermi velocity", "method": {"name": "r²SCAN+rVV10", "program": "The DFT code and BoltzTraP2 26.3.1", "known_error": "In our tests on 28 metals, its plasma frequencies missed the measured ones by 13% in the median and were mostly too high, most of all in the magnets Fe and FeSn, at 1.7 and 2.6 times the measured."}, "notes": ["BoltzTraP2 interpolated the bands from 10112 irreducible k-points. The sums over the Fermi surface are at 300 K, without spin–orbit coupling. The plasma frequency is Drude's, unscreened. All electrons are taken to have one mean free path λ, which isn't calculated. Correlations that make electrons heavier are left out."], "structure": {"cell": {"a": 19.363, "b": 4.396, "c": 8.908, "beta": 104.29}, "sites": [["La", "4i", 0.1606, 0, 0.0985], ["La", "4i", 0.1682, 0, 0.5674], ["La", "4i", 0.494, 0, 0.7531], ["As", "2a", 0, 0, 0], ["As", "4i", 0.3324, 0, 0.6651], ["Te", "4i", 0.3337, 0, 0.1664], ["Se", "2c", 0, 0, 0.5]], "relaxed_in": "r²SCAN+rVV10", "starting_structure": "a calculated one from the Alexandria database"}, "values": {"plasma_frequency_eV": 3.45, "rms_fermi_velocity_1e5_m_per_s": 5.74, "resistivity_times_mean_free_path_1e-16_ohm_m2": 24.9, "lowest_plasma_frequency_eV": 3.18, "highest_plasma_frequency_eV": 3.67, "resistivity_times_mean_free_path_along_best_axis_1e-16_ohm_m2": 22.9, "resistivity_times_mean_free_path_along_worst_axis_1e-16_ohm_m2": 27.9}, "ground_state": {"method": "r²SCAN+rVV10", "program": "dft", "energy_above_hull_meV_per_atom": 10, "magnetic_order": "none"}, "notes_on_the_results": {"notes": ["The plasma frequency is 3.67 eV at 16° from the normal to the bc plane, 3.47 along b and 3.18 at 16° from c, with a root mean square of 3.45. On their own k-mesh, these sums have 0.42 states per eV and atom at the Fermi level.", "The resistivity times λ is 22.9 × 10⁻¹⁶ Ω m² at 18° from the normal to the bc plane, 24.3 along b and 27.9 at 18° from c, with a harmonic mean of 24.9."]}, "run_times": {"this_property": ["r²SCAN+rVV10 single point with band energies, 19 runs (12 atoms, 135 k-points): from 20 s (bands at 69 k-points) to 98 s (bands at 1,444 k-points) on 16 vCPUs, summing to 20 min.", "BoltzTraP2, band interpolation and Boltzmann transport, 4 runs (12 atoms, 5 bands): from 4 s (69 irreducible k-points) to 10 s (1,171 irreducible k-points) on 4 vCPUs (AMD EPYC), summing to 23 s.", "BoltzTraP2, band interpolation and Boltzmann transport, 2 runs (12 atoms, 5 bands): 41 s (3,554 irreducible k-points) and 3.5 min (10,112 irreducible k-points) on 32 vCPUs (AMD EPYC).", "Together these used 7.7 vCPU-hours."]}}